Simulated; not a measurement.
{"formula": "Sr2HfIrO6", "space_group": "C2/m", "property": "relaxed structure and formation energy", "method": {"name": "r²SCAN", "program": "Our DFT code, and our DFT code for spin–orbit coupling, in r²SCAN's locally collinear form", "known_error": "On oxides and halides in our tests, it missed measured formation enthalpies by 0.07 eV per atom and volumes by 1% on average. Its competing phases and elements may have used any of our builds. Put on one zero, their energies agreed within 0.13 meV per atom in nine of ten, but about one magnetic run in fifty ended in another state."}, "notes": ["The values with spin–orbit coupling rest on a further run, with no atom moved and the spins started along c. All the others leave it out. In our tests on six compounds, our DFT code and VASP differed by 0.01 eV per atom on average in the coupling's effect on the formation energy.", "The hull is built from a list of measured and predicted phases of these elements, in the same method. Most of those were relaxed by a learned potential and then loosely by DFT, which in a few left the potential's cell as it was.", "In our tests the cohesive energies of 22 transition metals missed by 0.4 eV per atom on average, and a compound carries its elements' errors in proportion.", "The states at the Fermi level are averaged over about 0.1 eV.", "A label such as O1 counts that element's sites, in the structure's order.", "The formation energy is relative to fcc Sr (ferromagnetic in r²SCAN, unlike the real metal; the moments lower that metal by about 8 meV per Sr atom), hcp Hf, fcc Ir and O₂ molecules.", "Our list of phases has no other structure of this formula, so none was compared.", "Without a U, r²SCAN can turn an insulating oxide or halide with moments into a metal.", "The magnetic orders were compared without spin–orbit coupling, which is strong on Ir, and can change which is lowest.", "r²SCAN can give a metal moments that are too large, or that the real one lacks, and can choose the wrong order."], "caution": "Some of these results are doubtful; see the notes after them.", "structure": {"cell": {"a": 9.818, "b": 5.661, "c": 5.719, "beta": 125.49}, "sites": [["Sr", "4i", 0.2487, 0, 0.745], ["Hf", "2a", 0, 0, 0], ["Ir", "2d", 0, 0.5, 0.5], ["O", "4i", 0.2539, 0, 0.1982], ["O", "8j", 0.0294, 0.2536, 0.2825]], "relaxed_in": "r²SCAN", "before_relaxation": {"source": "a calculated one, made by putting other elements into a structure from the Materials Project or the Crystallography Open Database and relaxing it with the learned potential PET-OMat", "space_group": "C2/m", "cell": {"a": 9.892, "b": 5.703, "c": 5.76, "beta": 125.42}, "sites": [["Sr", "4i", 0.2486, 0, 0.7445], ["Hf", "2a", 0, 0, 0], ["Ir", "2d", 0, 0.5, 0.5], ["O", "4i", 0.2528, 0, 0.1952], ["O", "8j", 0.0301, 0.2526, 0.2827]]}}, "values": {"formation_energy_eV_per_atom": -2.743, "energy_above_hull_meV_per_atom": 5, "cohesive_energy_eV_per_atom": 6.16, "band_gap_eV": 0.0, "states_at_fermi_level_per_eV_per_atom": 0.35, "unenhanced_sommerfeld_coefficient_mJ_per_K2_per_mol_of_atoms": 0.83, "density_g_per_cm3": 8.24, "volume_Å3_per_atom": 12.94, "magnetic_order": "ferromagnetic", "kind_of_order_is_decided_in_this_method": true, "net_moment_μB_per_formula_unit": 1.0, "formation_energy_with_spin_orbit_eV_per_atom": -2.764, "band_gap_with_spin_orbit_eV": 0.0, "dimensions_of_bonding": 3, "is_polar": false, "nearest_neighbours_Å": {"Ir–O": 1.99, "Hf–O": 2.05, "Sr–O": 2.56}, "neighbours": {"Sr": "12 O at 2.56 to 3.16 Å [SrO₁₂ cuboctahedron]", "Hf": "6 O at 2.05 Å [HfO₆ octahedron]", "Ir": "6 O (2 at 1.99 and 4 at 2.00 Å) [IrO₆ octahedron]", "O1": "1 Ir at 1.99 Å, 1 Hf at 2.05 Å (Ir–O–Hf 162°) and 4 Sr (1 at 2.56, 2 at 2.85 and 1 at 3.16 Å)", "O2": "1 Ir at 2.00 Å, 1 Hf at 2.05 Å (Ir–O–Hf 167°) and 4 Sr (2 at 2.66 to 2.67 and 2 at 3.01 to 3.03 Å)"}, "shortest_distances_of_other_pairs_Å": {"Sr–Ir": 3.46, "Sr–Hf": 3.47, "Sr–Sr": 3.98, "Hf–Ir": 4.0}, "lowest_mixture_of_other_formulas": [{"formula": "SrHfO3", "space_group": "Pnma", "share_of_atoms": 0.5, "formation_energy_eV_per_atom": -3.652, "structure_is_from": "the Materials Project"}, {"formula": "SrIrO3", "space_group": "Cmcm", "share_of_atoms": 0.5, "formation_energy_eV_per_atom": -1.845, "structure_is_by_analogy": true}], "energy_above_that_mixture_meV_per_atom": 5}, "notes_on_the_results": {"notes": ["A learned potential took the relaxation's first steps, and DFT finished it. Its relaxation looked for no distortion of lower symmetry, except any that an order of spins or orbitals brings. A separate calculation of its harmonic phonons, in the same method, gave an imaginary mode. That may mean that the crystal would distort at 0 K, but in a metal or a magnet it can also be only an error of that calculation. These values are for the structure as given.", "Through its 12 O, Sr shares faces with 6 Sr, 4 Hf and 4 Ir, and corners with 12 Sr. Through its 6 O, Hf shares faces with 8 Sr, and corners with 6 Ir. Through its 6 O, Ir shares faces with 8 Sr, and corners with 6 Hf.", "Its states at the Fermi level have no value with spin–orbit coupling, since the ground state and the further runs with it and without it don't all have the same net moment, which may or may not be the coupling's doing.", "Spin–orbit coupling takes its largest spin moment from 0.46 to 0.04 μB.", "The run with the coupling was started afresh, and also from larger moments. The starts ended within 0.1 meV per atom of each other, and the first is given.", "With spin–orbit coupling, Ir's spin density can point many ways within each atom, and r²SCAN has no unique form for that. The run with it takes the locally collinear form, which follows the spin's direction at each point. The gap and Ir's spin can depend strongly on that choice, and on the code. The projected form, which is our DFT code's default and takes only the spin along one axis, tends to give narrower gaps, and the multicollinear form wider ones. None is known to be the most accurate. We haven't tested this form's energies or densities of states against another code."]}, "run_times": {"relaxation_and_ground_state": ["The learned potential PET-MAD, first guess at the structure, which DFT may not use (10 atoms): 14 s on 4 vCPUs (AMD EPYC).", "Our DFT code, r²SCAN single point, 9 runs (10 atoms): from 10 s (5×5×5 k-mesh, light settings) to 16 s (180 k-points, spin-polarised, light settings) on 4 vCPUs (AMD EPYC), summing to 2.1 min.", "Our DFT code, r²SCAN single point, 13 runs (spin-polarised): from 12 s (20 atoms, 72 k-points, light settings) to 98 s (40 atoms, 200 k-points) on 16 vCPUs (AMD EPYC), summing to 5.8 min.", "Our DFT code, r²SCAN relaxation, 8 runs (spin-polarised): from 26 s (10 atoms, 300 k-points, 8 steps) to 89 s (40 atoms, 80 k-points, 5 steps) on 16 vCPUs (AMD EPYC), summing to 6.8 min.", "Our DFT code, r²SCAN single point with band energies, 2 runs (10 atoms, 800 k-points, spin-polarised): 26 s (bands at 47 k-points) and 37 s (bands at 418 k-points) on 16 vCPUs (AMD EPYC).", "Our DFT code, r²SCAN single point (10 atoms, 5×5×5 k-mesh, with the density of states on a finer mesh, spin-polarised): 1.9 min on 4 vCPUs (Intel Xeon).", "Our DFT code, r²SCAN+SOC single point, 2 runs (10 atoms, 5×5×5 k-mesh, with the density of states on a finer mesh): 6.5 to 16 min each on 4 vCPUs (Intel Xeon).", "Together these used 5.4 vCPU-hours."]}}